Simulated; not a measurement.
{"material": "In₂Se₃-tet on PtS₂", "family": "stacked monolayers of unlike semiconductors", "design": {"first": "PtS2", "second": "In2Se3-tet"}, "what": "The band offsets of one monolayer on another. The barrier for an electron is the second sheet's conduction edge less the first's, and for a hole the first's valence edge less the second's. Where a sheet's two faces are of different elements, the one named last faces the other sheet. A polar sheet's free structure may be given either way up. No sheet's stability was tested. Structures are Cartesian, in Å.", "method": "Each free sheet is relaxed in r²SCAN+rVV10 within its structure type, after a rough relaxation in PBEsol. Its band edges against the vacuum are HSE06's, with r²SCAN's shift by spin–orbit coupling. A slightly strained common cell, relaxed in r²SCAN+rVV10, adds the dipole that joining makes. It stands for a twisted or incommensurate stack, on which the spacing and binding depend. The sheets' mixing of states and screening of each other are left out, as are excitons, and an alloy is one ordered cell. All is in VASP, without spin polarisation.", "check_against_measurements": {"summary": "No barrier for electrons was scored against a measurement in this family. Five between dichalcogenides of Mo, W or Pt were missed by 0.07 eV on average (Baranowski 2017, Li 2021, Catanzaro 2023, Zhao 2024, Zhang 2025). The one that was found for another sheet, from MoS₂ into BN, is converted from two measurements for holes that disagree (Xing 2020, Huberich 2026), and the calculation is 1.3 eV under their mean. The barrier for holes failed its check, mostly through doubtful measurements that it missed by up to 2.8 eV, as from WSe₂ into SnS₂ (Zribi 2019). It was 0.4 to 0.5 eV too small into BN from three dichalcogenides (Ulstrup 2019, Sushko 2020, Magorrian 2022), and 0.4 too large from MoSe₂ into PbI₂ (Xiao 2020). From WS₂ into GaS it is 0.97 eV, against 0.58 for stoichiometric GaS and 0.92 for a sulphur-poor film (Lu 2021). The least change below is a guess from those misses. No binding energy was checked.", "properties": {"barrier for electrons": {"bar": "unchecked", "least_change_taken_as_resolved": "0.6 eV"}}, "failed": {"barrier for holes": "an error in a change of 1.12 eV, against a bar of 0.35 and 1.07 for predicting no change, mostly through three doubtful measurements among nine"}}, "caution": "Some of these results are doubtful; see the notes after them.", "first": {"name": "PtS2", "formula": "PtS2", "structure_type": "octahedra, like CdI₂", "edges_against_the_facing_vacuum_eV": {"r2SCAN": {"valence": -6.638, "conduction": -4.574}, "HSE06": {"valence": -7.033, "conduction": -4.344}, "HSE06_with_spin_orbit_shift": {"valence": -6.944, "conduction": -4.323}}, "edges_in_this_cell's_zone": ["0.49 Å⁻¹ from Γ", "0.46 Å⁻¹ from Γ"], "gap_eV": 2.621, "least_direct_gap_eV": 2.742, "vacuum_rise_from_far_to_facing_side_eV": -0.0, "before_relaxing": {"symbols": ["S", "Pt", "S"], "cell": [[3.4463, 0.0, 0.0], [-1.72315, 2.984583, 0.0], [0.0, 0.0, 16.719636]], "positions": [[-0.0, 1.989722, 7.0], [0.0, 0.0, 8.359818], [1.72315, 0.994861, 9.719636]]}, "relaxed": {"symbols": ["S", "Pt", "S"], "cell": [[3.526141, 0.0, 0.0], [-1.76307, 3.053728, 0.0], [0.0, 0.0, 16.491463]], "positions": [[-0.0, 2.035818, 7.0], [-0.0, 0.0, 8.245732], [1.76307, 1.017909, 9.491463]]}}, "second": {"name": "In2Se3-tet", "formula": "In2Se3", "structure_type": "the polar α form, whose octahedral In is nearer the other sheet for oct, and whose tetrahedral In for tet", "edges_against_the_facing_vacuum_eV": {"r2SCAN": {"valence": -5.31, "conduction": -4.104}, "HSE06": {"valence": -5.556, "conduction": -3.999}, "HSE06_with_spin_orbit_shift": {"valence": -5.501, "conduction": -3.997}}, "edges_in_this_cell's_zone": ["Γ", "Γ"], "gap_eV": 1.504, "least_direct_gap_eV": 1.504, "vacuum_rise_from_far_to_facing_side_eV": -1.433, "before_relaxing": {"symbols": ["Se", "In", "Se", "In", "Se"], "cell": [[4.0348, 0.0, 0.0], [-2.0174, 3.494239, 0.0], [0.0, 0.0, 20.217328]], "positions": [[0.0, 0.0, 7.0], [0.0, 2.329493, 8.199109], [0.0, 2.329493, 10.819109], [2.0174, 1.164746, 12.018218], [0.0, 0.0, 13.217328]]}, "relaxed": {"symbols": ["Se", "In", "Se", "In", "Se"], "cell": [[4.032916, 0.0, 0.0], [-2.016458, 3.492607, 0.0], [0.0, 0.0, 20.744168]], "positions": [[0.0, 0.0, 7.0], [-0.0, 2.328405, 8.237844], [-0.0, 2.328405, 10.748834], [2.016458, 1.164202, 12.42927], [0.0, 0.0, 13.744168]]}}, "alignment": "type II, with electrons in PtS₂ and holes in In₂Se₃-tet, 1.26 eV apart", "barriers_from_first_into_second_eV": {"electron": 0.248, "hole": -1.364}, "stack": {"principal_strains": [[-0.0047, -0.0047], [0.0048, 0.0048]], "spacing_A": 3.432, "rigid_binding_meV_per_A2": 13.05, "rise_of_second_sheet_by_the_dipole_eV": -0.078, "before_relaxing": {"symbols": ["S", "Pt", "S", "S", "Pt", "S", "S", "Pt", "S", "S", "Pt", "S", "Se", "In", "Se", "In", "Se", "Se", "In", "Se", "In", "Se", "Se", "In", "Se", "In", "Se"], "cell": [[7.018829, 0.0, 0.0], [-3.509413, 6.078484, 0.0], [0.0, 0.0, 26.574631]], "positions": [[0.0, 2.026161, 7.0], [0.0, 0.0, 8.245732], [1.754707, 1.01308, 9.491463], [-1.754707, 5.065403, 7.0], [-1.754707, 3.039242, 8.245732], [0.0, 4.052322, 9.491463], [3.509414, 2.026161, 7.0], [3.509414, 0.0, 8.245732], [5.264121, 1.01308, 9.491463], [1.754708, 5.065403, 7.0], [1.754708, 3.039242, 8.245732], [3.509414, 4.052322, 9.491463], [0.310001, 4.222323, 12.830463], [1.479805, 2.196161, 14.068307], [1.479805, 2.196161, 16.579297], [-0.859805, 2.196162, 18.259733], [0.310001, 4.222323, 19.574631], [3.819415, 2.196161, 12.830463], [4.989219, 0.17, 14.068307], [4.989219, 0.17, 16.579297], [2.649609, 0.17, 18.259733], [3.819415, 2.196161, 19.574631], [0.31, 0.17, 12.830463], [-2.029609, 4.222322, 14.068307], [-2.029609, 4.222322, 16.579297], [2.64961, 4.222323, 18.259733], [0.31, 0.17, 19.574631]]}, "relaxed": {"symbols": ["S", "Pt", "S", "S", "Pt", "S", "S", "Pt", "S", "S", "Pt", "S", "Se", "In", "Se", "In", "Se", "Se", "In", "Se", "In", "Se", "Se", "In", "Se", "In", "Se"], "cell": [[7.018829, 0.0, 0.0], [-3.509413, 6.078484, 0.0], [0.0, 0.0, 26.669429]], "positions": [[-0.002529, 2.026408, 7.001277], [-0.00157, 0.000455, 8.259911], [1.754758, 1.014189, 9.510375], [-1.757299, 5.064776, 7.001352], [5.259693, 3.03798, 8.255377], [-0.006142, 4.050189, 9.494698], [3.505209, 2.02524, 7.0], [3.50717, 0.000521, 8.256053], [5.264275, 1.011001, 9.511156], [1.753707, 5.066622, 7.001483], [1.752837, 3.039286, 8.256221], [3.507031, 4.055025, 9.511281], [0.315896, 4.224849, 12.953805], [1.485331, 2.193021, 14.168412], [1.479188, 2.195079, 16.682963], [-0.85664, 2.19512, 18.360583], [0.311121, 4.221916, 19.668463], [3.820293, 2.19484, 12.930257], [4.995023, 0.172862, 14.170552], [4.988558, 0.171971, 16.68446], [2.653255, 0.170597, 18.360541], [3.820655, 2.196323, 19.669429], [0.308705, 0.169647, 12.931513], [-2.028908, 4.222321, 14.167458], [-2.031665, 4.2225, 16.68212], [2.653436, 4.222517, 18.360577], [0.31159, 0.16958, 19.669387]]}}, "notes_on_the_results": {"warnings": ["One barrier is too near zero for this method to settle the type of alignment."]}, "run_times": ["r²SCAN+rVV10 relaxation of a free sheet in VASP, on 9×9 k-points (3 atoms): 196 s on 16 vCPUs (Intel Xeon).", "r²SCAN and HSE06 bands of a free sheet in VASP, on 18×18 k-points (3 atoms): 285 s on 16 vCPUs (AMD EPYC).", "r²SCAN bands of a free sheet with spin–orbit coupling in VASP, on 36×36 k-points (3 atoms): 313 s on 16 vCPUs (AMD EPYC).", "r²SCAN+rVV10 relaxation of a free sheet in VASP, on 8×8 k-points (5 atoms): 721 s on 16 vCPUs (AMD EPYC).", "r²SCAN and HSE06 bands of a free sheet in VASP, on 12×12 k-points (5 atoms): 525 s on 16 vCPUs (Intel Xeon).", "r²SCAN bands of a free sheet with spin–orbit coupling in VASP, on 24×24 k-points (5 atoms): 746 s on 16 vCPUs (AMD EPYC).", "r²SCAN+rVV10 search for the stack's spacing in VASP, on 3×3 k-points (27 atoms): 867 s on 16 vCPUs (AMD EPYC).", "r²SCAN+rVV10 relaxation of the stack in VASP, on 3×3 k-points (27 atoms): 830 s on 16 vCPUs (AMD EPYC).", "r²SCAN+rVV10 energy and dipole of the stack in VASP, on 3×3 k-points (27 atoms): 410 s on 16 vCPUs (AMD EPYC).", "r²SCAN+rVV10 energy and dipole of the stack's lower sheet in VASP, on 3×3 k-points (12 atoms): 169 s on 16 vCPUs (AMD EPYC).", "r²SCAN+rVV10 energy and dipole of the stack's upper sheet in VASP, on 3×3 k-points (15 atoms): 211 s on 16 vCPUs (AMD EPYC)."]}